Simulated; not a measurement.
{"formula": "CoTi2O2(PO4)2", "space_group": "P2_1/c", "property": "dielectric response", "method": {"name": "r²SCAN+U (U = 2.3 eV on Co and 1.4 eV on Ti) finite displacements for the vibrations and the Born charges, by forces and Berry phases, and HSE06 perturbation theory for the electronic permittivity, at 0 K, in its magnetic order", "program": "dft", "known_error": "In our tests of this method on magnetic insulators in which HSE06 gave a value, most of them with a U, the electronic permittivity was typically 5% from the measured one (12 crystals, whose mean errors reached 10%), and the static one typically 7% (15, many measured at room temperature, whose mean errors reached 21%)."}, "notes": ["The indices and the reflectance, at normal incidence, hold well below the gap and above the vibrations, and the polarisability is by Clausius and Mossotti's relation. A single permittivity is a mean over directions, and the single index and the reflectance follow from the mean electronic permittivity. The principal indices are listed lowest first, and the birefringence is their spread.", "Tensors have x along a and y in the plane of a and b, and a Born tensor is that of the atom at its site's listed position, with a row for each direction of the field. An element's sites are numbered in the structure's order.", "The listed frequencies are harmonic, at Γ and transverse, with each degenerate set given once. Stability away from Γ wasn't calculated.", "The remaining notes are on the crystal's structure and ground state.", "In our tests on oxides, the gap in r²SCAN with a U missed measured ones by 0.5 eV on average, and was about as often too wide as too narrow.", "r²SCAN+U can choose the wrong magnetic order, or give one to a crystal that really has none."], "caution": "Some of these results are doubtful; see the notes after them.", "structure": {"cell": {"a": 7.364, "b": 7.393, "c": 7.298, "beta": 119.11}, "sites": [["Co", "2a", 0, 0, 0], ["Ti", "4e", 0.267, 0.2231, 0.791], ["P", "4e", 0.2463, 0.6239, 0.9963], ["O", "4e", 0.0574, 0.7495, 0.4081], ["O", "4e", 0.2235, 0.0027, 0.3182], ["O", "4e", 0.2327, 0.1629, 1.0039], ["O", "4e", 0.2576, 0.5111, 0.1775], ["O", "4e", 0.4411, 0.7401, 0.0746]], "relaxed_in": "r²SCAN+U (U = 2.3 eV on Co and 1.4 eV on Ti)", "starting_structure": "a calculated one from the Materials Project"}, "values": {"static_permittivity": 11.6, "electronic_permittivity": 3.66, "ionic_permittivity": 7.92, "refractive_index": 1.91, "principal_refractive_indices": [1.858, 1.859, 2.019], "birefringence": 0.161, "reflectance_below_the_gap": 0.098, "electronic_polarisability_Å3_per_formula_unit": 19.5, "static_permittivity_tensor": [[13.3, 0, -2.9], [0, 9.15, 0], [-2.9, 0, 12.3]], "electronic_permittivity_tensor": [[3.77, 0, -0.31], [0, 3.46, 0], [-0.31, 0, 3.76]], "born_charges_e": [{"site": "Co", "mean": 2.32, "tensor": [[2.19, 0.15, -0.07], [0.09, 2.53, 0.29], [-0.23, -0.16, 2.24]]}, {"site": "Ti", "mean": 5.24, "tensor": [[5.59, 0.09, -0.95], [0.63, 4.43, 0.58], [-0.8, 0.28, 5.69]]}, {"site": "P", "mean": 4.59, "tensor": [[4.81, 0.46, 0.34], [0.28, 4.65, -0.35], [0.2, 0.14, 4.32]]}, {"site": "O1", "mean": -2.12, "tensor": [[-2.6, -0.73, -0.77], [-0.81, -2.12, -0.28], [-0.68, -0.18, -1.63]]}, {"site": "O2", "mean": -2.05, "tensor": [[-1.3, -0.38, 0.14], [-0.41, -2.49, 0.63], [0.22, 0.92, -2.37]]}, {"site": "O3", "mean": -2.4, "tensor": [[-2.56, -0.38, 1.9], [-0.41, -1.24, 0.1], [1.71, 0.1, -3.39]]}, {"site": "O4", "mean": -2.16, "tensor": [[-1.41, -0.84, 0.59], [-0.6, -2.85, 1.36], [0.49, 1.34, -2.23]]}, {"site": "O5", "mean": -2.27, "tensor": [[-3.63, -1.07, -1.21], [-1.24, -1.65, -0.51], [-1.04, -0.41, -1.51]]}], "infrared_active_frequencies_cm-1": [114, 133, 145, 151, 168, 185, 201, 216, 222, 223, 224, 243, 265, 285, 293, 303, 313, 323, 329, 342, 359, 368, 371, 388, 388, 405, 436, 469, 489, 541, 567, 604, 617, 625, 632, 654, 813, 990, 994, 1006, 1023, 1039, 1047, 1126, 1144], "permittivity_that_each_adds": [0.01, 0.04, 0.07, 0.0, 0.24, 0.46, 0.01, 0.45, 0.51, 0.0, 0.0, 0.21, 0.06, 0.06, 0.22, 0.0, 0.14, 0.2, 0.66, 0.1, 1.31, 0.04, 0.1, 0.39, 0.08, 0.38, 0.09, 0.05, 0.14, 0.03, 0.08, 0.05, 0.01, 0.02, 0.01, 0.83, 0.01, 0.19, 0.04, 0.27, 0.24, 0.02, 0.08, 0.0, 0.04], "other_optical_frequencies_cm-1": [104, 129, 149, 153, 155, 168, 183, 200, 205, 222, 242, 274, 274, 297, 310, 325, 337, 340, 356, 379, 388, 396, 402, 423, 445, 482, 572, 576, 611, 620, 624, 636, 658, 812, 978, 988, 1007, 1038, 1039, 1067, 1071, 1122], "highest_polar_longitudinal_frequency_cm-1": 1227}, "ground_state": {"method": "r²SCAN+U", "program": "dft", "energy_above_hull_meV_per_atom": 0, "magnetic_order": "ferromagnetic", "kind_of_order_is_decided_in_this_method": false}, "notes_on_the_results": {"notes": ["Perturbation theory here doesn't take r²SCAN with spin, so the electronic permittivity is HSE06's, on the same structure. The field's k-mesh was a little too coarse. So HSE06's response is corrected by half of the change that PBEsol+U shows from that mesh to a converged one, since HSE06's electronic permittivity changed by about that share in our tests. Uncorrected, the mean electronic permittivity is 3.62.", "Of the 7.92 that the ions add to the mean permittivity, 1.31 comes from the vibration at 359 cm⁻¹ (kinetic energy 65% O and 32% Ti), 0.83 from that at 654 cm⁻¹ (85% O and 12% Ti) and 0.66 from that at 329 cm⁻¹ (65% O, 23% Ti and 10% Co). The lowest vibration that adds 0.1 or more is at 168 cm⁻¹ (52% Co and 40% O), and adds 0.24. The polar vibrations' mean frequency, weighted by what each adds and taken over inverse squares, is 305 cm⁻¹.", "The lowest optical vibration's kinetic energy is 91% O, and the highest one's 66% O and 34% P.", "The structure's symmetry forbids piezoelectricity.", "For comparison, the crystal was relaxed again and calculated wholly in PBEsol, with a U of 3.32 eV on Co. Its volume there is 0.1% smaller. That gives a mean electronic permittivity of 4.30 and a static one of 12.5, with the lowest vibration at 104 cm⁻¹. That relaxation, and any run in PBEsol with phonons or Berry phases, count in this record's times, but not in its values.", "The remaining notes are on the crystal's structure and ground state.", "The magnetic order is undecided, since the lowest states are too close to rank with confidence."]}, "run_times": {"this_property": ["r²SCAN+U finite-difference Γ-point phonons with their ground state (30 atoms, 36 k-points, spin-polarised): 57 min on 16 vCPUs (AMD EPYC).", "r²SCAN+U single point with Berry-phase polarisation, 46 runs (30 atoms, 36 k-points, spin-polarised): 76 s to 3.2 min each on 16 vCPUs (AMD EPYC), summing to 1.9 h.", "HSE06 single point (30 atoms, 8 k-points, spin-polarised): 6.0 min on 16 vCPUs (AMD EPYC).", "HSE06 DFPT permittivity and Born charges with their ground state (30 atoms, 8 k-points, spin-polarised): 30 min on 16 vCPUs (AMD EPYC).", "PBEsol+U single point, 2 runs (30 atoms, 36 k-points, spin-polarised): 36 to 38 s each on 4 vCPUs (AMD EPYC).", "PBEsol+U single point, 2 runs (30 atoms, 5×5×5 k-mesh, spin-polarised): 24 to 26 s each on 16 vCPUs (AMD EPYC).", "PBEsol+U search for the lowest filling of the orbitals (30 atoms, 8 k-points, spin-polarised, light settings): 5.4 min on 4 vCPUs (AMD EPYC).", "PBEsol+U single point with band energies, 4 runs (30 atoms, 5×5×5 k-mesh, spin-polarised): from 27 s (bands at 21 k-points) to 46 s (bands at 75 k-points) on 16 vCPUs (AMD EPYC), summing to 2.4 min.", "PBEsol+U DFPT permittivity and Born charges with their ground state, 2 runs (30 atoms, spin-polarised): 2.1 min (8 k-points) and 5.2 min (48 k-points, 4×4×4 k-mesh for the field's response in a reduced basis) on 16 vCPUs (AMD EPYC).", "PBEsol+U relaxation (30 atoms, 36 k-points, spin-polarised, 6 steps): 17 s on 16 vCPUs (AMD EPYC).", "PBEsol+U DFPT Γ-point phonons, permittivity and Born charges with their ground state (30 atoms, 48 k-points, 4×4×4 k-mesh for the field's response in a reduced basis, spin-polarised): 58 min on 16 vCPUs (AMD EPYC).", "Together these used 74 vCPU-hours."]}}